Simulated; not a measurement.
{"formula": "Au3GaAl", "space_group": "Pmmn", "property": "relaxed structure and formation energy", "method": {"name": "r²SCAN", "program": "our DFT code", "known_error": "On alloys and other crystals with few anions or none in our tests, it missed measured formation enthalpies by 0.05 eV per atom and volumes by 1.5% on average. Its competing phases and elements may have used any of our builds. Put on one zero, their energies agreed within 0.13 meV per atom in nine of ten, but about one magnetic run in fifty ended in another state."}, "notes": ["A learned potential took the relaxation's first steps, and DFT finished it. No distortion of lower symmetry was looked for, except any that an order of spins or orbitals brings, so the crystal may be unstable against one.", "The values with spin–orbit coupling rest on a further run, with no atom moved. All the others leave it out. In our tests on six compounds, our DFT code and VASP differed by 0.01 eV per atom on average in the coupling's effect on the formation energy.", "The hull is built from a list of measured and predicted phases of these elements, in the same method. Most of those were relaxed by a learned potential and then loosely by DFT, which in a few left the potential's cell as it was.", "In our tests the cohesive energies of 22 transition metals missed by 0.4 eV per atom on average, and a compound carries its elements' errors in proportion.", "The states at the Fermi level are averaged over about 0.1 eV.", "A label such as Au1 counts that element's sites, in the structure's order.", "The formation energy is relative to fcc Au, α-Ga and fcc Al.", "Our list of phases has no other structure of this formula, so none was compared."], "values": {"formation_energy_eV_per_atom": -0.226, "energy_above_hull_meV_per_atom": 56, "cohesive_energy_eV_per_atom": 3.57, "band_gap_eV": 0.0, "states_at_fermi_level_per_eV_per_atom": 0.24, "unenhanced_sommerfeld_coefficient_mJ_per_K2_per_mol_of_atoms": 0.56, "density_g_per_cm3": 12.79, "volume_Å3_per_atom": 17.85, "magnetic_order": "none", "formation_energy_with_spin_orbit_eV_per_atom": -0.241, "band_gap_with_spin_orbit_eV": 0.0, "states_at_fermi_level_with_spin_orbit_per_eV_per_atom": 0.24, "dimensions_of_bonding": 3, "is_polar": false, "nearest_neighbours_Å": {"Au–Al": 2.56, "Au–Ga": 2.65}, "neighbours": {"Au1": "4 Ga (2 at 2.65 and 2 at 2.76 Å), 1 Al at 2.71 Å and 4 Au at 3.00 Å", "Au2": "3 Al (1 at 2.56 and 2 at 2.68 Å), 4 Au (1 at 2.73, 1 at 2.74 and 2 at 3.00 Å) and 2 Ga at 2.82 Å", "Ga": "8 Au (2 at 2.65, 2 at 2.76 and 4 at 2.82 Å)", "Al": "7 Au (2 at 2.56, 4 at 2.68 and 1 at 2.71 Å)"}, "shortest_distances_of_other_pairs_Å": {"Ga–Al": 3.62, "Al–Al": 3.62, "Ga–Ga": 3.98}, "lowest_mixture_of_other_formulas": [{"formula": "Au7Al4", "space_group": "P2_1/m", "share_of_atoms": 0.55, "formation_energy_eV_per_atom": -0.349, "structure_is_from": "our own calculations"}, {"formula": "Au3Ga2", "space_group": "Pnma", "share_of_atoms": 0.25, "formation_energy_eV_per_atom": -0.187, "structure_is_from": "Alexandria"}, {"formula": "AuGa", "space_group": "Pnma", "share_of_atoms": 0.2, "formation_energy_eV_per_atom": -0.219, "structure_is_from": "the Materials Project"}], "energy_above_that_mixture_meV_per_atom": 56}, "structure": {"origin_choice": 2, "cell": {"a": 4.126, "b": 5.478, "c": 7.897}, "sites": [["Au", "2a", 0.25, 0.25, 0.0838], ["Au", "4e", 0.25, 0.0004, 0.7013], ["Ga", "2b", 0.25, 0.75, 0.1278], ["Al", "2a", 0.25, 0.25, 0.4269]], "relaxed_in": "r²SCAN", "before_relaxation": {"source": "a calculated one from the Alexandria database", "space_group": "Pmmn", "origin_choice": 2, "cell": {"a": 4.18, "b": 5.501, "c": 8.062}, "sites": [["Au", "2a", 0.25, 0.25, 0.0844], ["Au", "4e", 0.25, 0.0002, 0.6974], ["Ga", "2b", 0.25, 0.75, 0.1264], ["Al", "2a", 0.25, 0.25, 0.4261]]}}, "notes_on_the_results": {"notes": ["No lower state came from starting with parallel spins."]}, "run_times": {"relaxation_and_ground_state": ["The learned potential PET-MAD, first guess at the structure, which DFT may not use (10 atoms): 13 s on 4 vCPUs (AMD EPYC).", "Our DFT code, r²SCAN single point, 5 runs (10 atoms): from 11 s (180 k-points, light settings) to 22 s (500 k-points) on 4 vCPUs (AMD EPYC), summing to 75 s.", "Our DFT code, r²SCAN relaxation, 2 runs (10 atoms): 14 s (500 k-points, 7 steps) and 17 s (210 k-points, 11 steps) on 16 vCPUs (AMD EPYC).", "Our DFT code, r²SCAN single point with band energies (10 atoms, 240 k-points, bands at 240 k-points): 10 s on 16 vCPUs (AMD EPYC).", "Our DFT code, r²SCAN single point with density of states (10 atoms, 108 k-points, 864-point k-mesh for the density of states): 13 s on 16 vCPUs (AMD EPYC).", "Our DFT code, r²SCAN+SOC single point with density of states (10 atoms, 108 k-points, 864-point k-mesh for the density of states): 22 s on 16 vCPUs (AMD EPYC).", "Together these used 26 vCPU-minutes."]}}